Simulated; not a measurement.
{"material": "In₀.₃₁₂₅Al₀.₆₈₇₅N/GaN on In₀.₃₁₂₅Al₀.₆₈₇₅N(10−10)", "family": "junctions of wurtzite nitrides and oxides", "design": {"substrate": "In0.3125Al0.6875N", "face": "10-10", "first": "In0.3125Al0.6875N", "second": "GaN"}, "junction": "In₀.₃₁₂₅Al₀.₆₈₇₅N/GaN on In₀.₃₁₂₅Al₀.₆₈₇₅N(10−10)", "substrate": "In0.3125Al0.6875N", "face": "10-10", "method": "VASP 6.6.1, with our DFT code for larger cells. Each layer is strained to the substrate's lattice and relaxed in r²SCAN+rVV10. Its band edges are HSE06's, plus the shift that spin–orbit coupling gives the valence edge in r²SCAN. A superlattice of the two, relaxed in r²SCAN, lines them up. An alloy's conduction edge is the centre of its lowest unfolded valley. For the first layer, our DFT code then relaxed the small cell and several random ones of 256 atoms in r²SCAN+rVV10, under the same strain, and calculated their levels in HSE06. The random cells' mean edges take the place of the small cell's. They are lined up with that cell by the mean potential at their atoms. The two programs' energies are matched at the small cell's highest filled and lowest empty levels, and our DFT code's unfolded weights are scaled to match VASP's in the small cell. The superlattice, the spin–orbit shift and the structures that are shown are the small cell's.", "check_against_measurements": {"summary": "Against ten measured wurtzite junctions, all with GaN or ZnO as one side, changes in the barrier for holes were worse than predicting none. That comes from ScAlN on GaN, which missed a second-hand value (Jin et al., 2020, as quoted by Lonergan et al., 2026) by 0.79 eV. Our DFT code gives the same barrier within 0.01, and the cause is unchecked. Scandium was left out of these rules after that was seen. The other nine missed by 0.07 on average, where their measured barriers average only 0.11 and none is over 0.25, so they miss the bar too. Of four barriers for electrons, two came out at about half the measured value, and one at over twice it. Larger barriers are unchecked, and the gaps weren't scored.", "properties": {"barrier for electrons": {"bar": "missed, with only four measured junctions against the six needed, which were 0.18 eV off on barriers that average 0.33", "least_change_taken_as_resolved": "0.35 eV"}, "barrier for holes": {"bar": "missed, with an error in a change of 0.25 eV, or 0.09 without one junction with scandium, where predicting no change has 0.17 and the bar is half of that", "least_change_taken_as_resolved": "0.35 eV"}}, "failed": {"barrier for holes, counting one junction with scandium, which was then left out of the family": "an error in a change of 0.25 eV, against a bar of 0.09 and 0.17 for predicting no change"}}, "limits": "The atoms are at rest and the interfaces abrupt. Each layer is taken as coherent and uniform, whether or not it could be grown so. This method's gaps are mostly too small, by up to about 0.3 eV in cubic III–V compounds, 0.5 in cubic II–VI ones and 0.9 in ZnO, so it can close a narrow gap that is really open. In the first layer, the small cell lines indium up in a chain, which tends to lift and split its top valence levels. That is why the edges are from larger cells. The splitting and the structures that are shown, the superlattice's too, have the chain, and aren't the random alloy's. The random cells' standard errors are only from the scatter between them, and their edges aren't known to have converged with their size. In the first layer, the highest level of some random cells is a tail state with little of Γ's weight, and their band itself lies lower. The check against measurements was made without the larger cells, so it doesn't test that step.", "definition": "A barrier is the step in energy that a carrier meets in passing from the first layer into the second, as the mean of the superlattice's two interfaces. For electrons it is the second layer's conduction edge less the first's, and for holes the first layer's valence edge less the second's.", "barriers_eV": {"HSE06": {"electrons": 0.136, "holes": -0.273}, "HSE06 with spin–orbit coupling": {"electrons": 0.136, "holes": -0.274}}, "alignment_as_calculated": "of type II, with electrons in the first layer and holes in the second, whose edges lie 2.91 eV apart, though its smaller barrier is near enough to zero for the method's error to change the type", "first_layer": {"material": "In0.3125Al0.6875N", "cell": "one special quasirandom structure of 32 atoms, and 12 random cells of 256 for its edges", "unstrained_a_by_Vegards_law_A": 3.24, "mean_strain_in_plane_percent": 0.0, "strain_along_growth_axis_percent": -0.11, "mean_tensile_stress_in_plane_GPa": -0.9, "mean_bond_lengths_A": {"Al–N": 1.917, "In–N": 2.11}, "band_gap_eV": {"HSE06": 3.179, "HSE06 with spin–orbit coupling": 3.181}, "standard_errors_of_the_random_cells_mean_eV": {"valence_edge": 0.018, "conduction_edge": 0.008, "gap": 0.02}, "small_cells_HSE06_valleys_above_its_own_conduction_edge_eV": {"Γ": [0.0], "U": [2.07, 2.06, 2.07], "K": [2.73], "M": [2.9, 2.86, 2.92]}, "small_cells_r2SCAN_splitting_of_top_two_valence_bands_by_strain_and_its_low_symmetry_eV": 0.059, "small_cells_own_highest_level_above_the_valence_edge_eV": 0.202, "structure_before_relaxing": {"cell_A": [[10.404, 0.0, 0.0], [0.0, 6.48, 0.0], [0.0, -3.24, 5.612]], "symbols": ["In", "N", "Al", "N", "In", "N", "Al", "N", "Al", "N", "In", "N", "In", "N", "Al", "N", "In", "N", "Al", "N", "Al", "N", "Al", "N", "Al", "N", "Al", "N", "Al", "N", "Al", "N"], "positions_A": [[1.3, 0.0, 1.871], [3.251, 0.0, 1.871], [3.902, 1.62, 0.935], [0.65, 1.62, 0.935], [1.3, -1.62, 4.677], [3.251, -1.62, 4.677], [3.902, 0.0, 3.741], [0.65, 0.0, 3.741], [1.3, 3.24, 1.871], [3.251, 3.24, 1.871], [3.902, 4.86, 0.935], [0.65, 4.86, 0.935], [1.3, 1.62, 4.677], [3.251, 1.62, 4.677], [3.902, 3.24, 3.741], [0.65, 3.24, 3.741], [6.502, 0.0, 1.871], [8.453, 0.0, 1.871], [9.104, 1.62, 0.935], [5.852, 1.62, 0.935], [6.502, -1.62, 4.677], [8.453, -1.62, 4.677], [9.104, 0.0, 3.741], [5.852, 0.0, 3.741], [6.502, 3.24, 1.871], [8.453, 3.24, 1.871], [9.104, 4.86, 0.935], [5.852, 4.86, 0.935], [6.502, 1.62, 4.677], [8.453, 1.62, 4.677], [9.104, 3.24, 3.741], [5.852, 3.24, 3.741]]}, "structure_after_relaxing": {"cell_A": [[10.404, 0.0, 0.0], [0.0, 6.48, 0.0], [0.0, -3.24, 5.606]], "symbols": ["In", "N", "Al", "N", "In", "N", "Al", "N", "Al", "N", "In", "N", "In", "N", "Al", "N", "In", "N", "Al", "N", "Al", "N", "Al", "N", "Al", "N", "Al", "N", "Al", "N", "Al", "N"], "positions_A": [[1.255, 0.013, 1.88], [3.436, 0.13, 1.954], [3.936, 1.659, 0.953], [0.519, 1.757, 0.988], [1.322, -1.644, 4.666], [3.481, -1.628, 4.665], [4.005, 0.014, 3.758], [0.431, -0.024, 3.769], [1.209, 3.217, 1.886], [3.154, 3.101, 1.965], [3.93, 4.807, 0.95], [0.544, 4.715, 1.007], [1.259, 1.636, 4.648], [3.398, 1.626, 4.516], [3.978, 3.224, 3.711], [0.462, 3.253, 3.586], [6.518, 0.043, 1.861], [8.644, -0.0, 1.851], [9.053, 1.645, 0.927], [5.822, 1.786, 0.869], [6.474, -1.602, 4.684], [8.397, -1.632, 4.681], [9.004, -0.013, 3.752], [5.885, 0.014, 3.885], [6.54, 3.237, 1.859], [8.423, 3.22, 1.867], [9.046, 4.82, 0.934], [6.046, 4.735, 0.859], [6.54, 1.62, 4.662], [8.449, 1.625, 4.662], [8.989, 3.243, 3.718], [5.911, 3.244, 3.718]]}}, "second_layer": {"material": "GaN", "cell": "four atoms", "unstrained_a_by_Vegards_law_A": 3.182, "mean_strain_in_plane_percent": 1.11, "strain_along_growth_axis_percent": -0.8, "mean_tensile_stress_in_plane_GPa": 4.2, "mean_bond_lengths_A": {"Ga–N": 1.956}, "band_gap_eV": {"HSE06": 3.042, "HSE06 with spin–orbit coupling": 3.043}, "HSE06_valleys_above_conduction_edge_eV": {"Γ": [-0.0], "U": [2.29, 2.16, 2.29], "M": [3.36, 2.89, 3.36], "K": [3.23]}, "r2SCAN_splitting_of_top_two_valence_bands_eV": 0.104, "structure_before_relaxing": {"cell_A": [[5.202, 0.0, 0.0], [0.0, 3.24, 0.0], [0.0, -1.62, 2.737]], "symbols": ["Ga", "N", "Ga", "N"], "positions_A": [[1.3, 0.0, 1.825], [3.251, 0.0, 1.825], [3.902, 1.62, 0.912], [0.65, 1.62, 0.912]]}, "structure_after_relaxing": {"cell_A": [[5.202, 0.0, 0.0], [0.0, 3.24, 0.0], [0.0, -1.62, 2.734]], "symbols": ["Ga", "N", "Ga", "N"], "positions_A": [[1.296, 0.0, 1.818], [3.256, 0.0, 1.808], [3.897, 1.62, 0.915], [0.655, 1.62, 0.926]]}}, "superlattice_before_relaxing": {"cell_A": [[10.404, 0.0, 0.0], [0.0, 6.48, 0.0], [0.0, 0.0, 22.146]], "symbols": ["In", "N", "Al", "N", "In", "N", "Al", "N", "Al", "N", "In", "N", "In", "N", "Al", "N", "In", "N", "Al", "N", "Al", "N", "Al", "N", "Al", "N", "Al", "N", "Al", "N", "Al", "N", "In", "N", "Al", "N", "In", "N", "Al", "N", "Al", "N", "In", "N", "In", "N", "Al", "N", "In", "N", "Al", "N", "Al", "N", "Al", "N", "Al", "N", "Al", "N", "Al", "N", "Al", "N", "Ga", "N", "Ga", "N", "Ga", "N", "Ga", "N", "Ga", "N", "Ga", "N", "Ga", "N", "Ga", "N", "Ga", "N", "Ga", "N", "Ga", "N", "Ga", "N", "Ga", "N", "Ga", "N", "Ga", "N", "Ga", "N", "Ga", "N", "Ga", "N", "Ga", "N", "Ga", "N", "Ga", "N", "Ga", "N", "Ga", "N", "Ga", "N", "Ga", "N", "Ga", "N", "Ga", "N", "Ga", "N", "Ga", "N", "Ga", "N", "Ga", "N", "Ga", "N"], "positions_A": [[1.255, 0.013, 1.88], [3.436, 0.13, 1.954], [3.936, 1.659, 0.953], [0.519, 1.757, 0.988], [1.322, 4.836, 4.666], [3.481, 4.852, 4.665], [4.005, 0.014, 3.758], [0.431, 6.456, 3.769], [1.209, 3.217, 1.886], [3.154, 3.101, 1.965], [3.93, 4.807, 0.95], [0.544, 4.715, 1.007], [1.259, 1.636, 4.648], [3.398, 1.626, 4.516], [3.978, 3.224, 3.711], [0.462, 3.253, 3.586], [6.518, 0.043, 1.861], [8.644, 6.48, 1.851], [9.053, 1.645, 0.927], [5.822, 1.786, 0.869], [6.474, 4.878, 4.684], [8.397, 4.848, 4.681], [9.004, 6.467, 3.752], [5.885, 0.014, 3.885], [6.54, 3.237, 1.859], [8.423, 3.22, 1.867], [9.046, 4.82, 0.934], [6.046, 4.735, 0.859], [6.54, 1.62, 4.662], [8.449, 1.625, 4.662], [8.989, 3.243, 3.718], [5.911, 3.244, 3.718], [1.255, 3.253, 7.486], [3.436, 3.37, 7.56], [3.936, 4.899, 6.559], [0.519, 4.997, 6.593], [1.322, 1.596, 10.272], [3.481, 1.612, 10.27], [4.005, 3.254, 9.364], [0.431, 3.216, 9.375], [1.209, 6.457, 7.492], [3.154, 6.341, 7.571], [3.93, 1.567, 6.556], [0.544, 1.475, 6.613], [1.259, 4.876, 10.254], [3.398, 4.866, 10.122], [3.978, 6.464, 9.317], [0.462, 0.013, 9.192], [6.518, 3.283, 7.467], [8.644, 3.24, 7.457], [9.053, 4.885, 6.533], [5.822, 5.026, 6.475], [6.474, 1.638, 10.29], [8.397, 1.608, 10.287], [9.004, 3.227, 9.358], [5.885, 3.254, 9.491], [6.54, 6.477, 7.465], [8.423, 6.46, 7.472], [9.046, 1.58, 6.54], [6.046, 1.495, 6.465], [6.54, 4.86, 10.268], [8.449, 4.865, 10.267], [8.989, 0.003, 9.323], [5.911, 0.004, 9.324], [1.296, 0.0, 13.03], [3.256, -0.0, 13.019], [3.897, 1.62, 12.127], [0.655, 1.62, 12.137], [1.296, 4.86, 15.764], [3.256, 4.86, 15.753], [3.897, 6.48, 14.86], [0.655, -0.0, 14.871], [1.296, 3.24, 18.497], [3.256, 3.24, 18.487], [3.897, 4.86, 17.594], [0.655, 4.86, 17.605], [1.296, 1.62, 21.231], [3.256, 1.62, 21.22], [3.897, 3.24, 20.328], [0.655, 3.24, 20.338], [1.296, 3.24, 13.03], [3.256, 3.24, 13.019], [3.897, 4.86, 12.127], [0.655, 4.86, 12.137], [1.296, 1.62, 15.764], [3.256, 1.62, 15.753], [3.897, 3.24, 14.86], [0.655, 3.24, 14.871], [1.296, 0.0, 18.497], [3.256, -0.0, 18.487], [3.897, 1.62, 17.594], [0.655, 1.62, 17.605], [1.296, 4.86, 21.231], [3.256, 4.86, 21.22], [3.897, 6.48, 20.328], [0.655, -0.0, 20.338], [6.498, 0.0, 13.03], [8.458, -0.0, 13.019], [9.099, 1.62, 12.127], [5.857, 1.62, 12.137], [6.498, 4.86, 15.764], [8.458, 4.86, 15.753], [9.099, 6.48, 14.86], [5.857, -0.0, 14.871], [6.498, 3.24, 18.497], [8.458, 3.24, 18.487], [9.099, 4.86, 17.594], [5.857, 4.86, 17.605], [6.498, 1.62, 21.231], [8.458, 1.62, 21.22], [9.099, 3.24, 20.328], [5.857, 3.24, 20.338], [6.498, 3.24, 13.03], [8.458, 3.24, 13.019], [9.099, 4.86, 12.127], [5.857, 4.86, 12.137], [6.498, 1.62, 15.764], [8.458, 1.62, 15.753], [9.099, 3.24, 14.86], [5.857, 3.24, 14.871], [6.498, 0.0, 18.497], [8.458, -0.0, 18.487], [9.099, 1.62, 17.594], [5.857, 1.62, 17.605], [6.498, 4.86, 21.231], [8.458, 4.86, 21.22], [9.099, 6.48, 20.328], [5.857, -0.0, 20.338]]}, "superlattice_after_relaxing": {"cell_A": [[10.404, 0.0, 0.0], [0.0, 6.48, 0.0], [0.0, 0.0, 22.146]], "symbols": ["In", "N", "Al", "N", "In", "N", "Al", "N", "Al", "N", "In", "N", "In", "N", "Al", "N", "In", "N", "Al", "N", "Al", "N", "Al", "N", "Al", "N", "Al", "N", "Al", "N", "Al", "N", "In", "N", "Al", "N", "In", "N", "Al", "N", "Al", "N", "In", "N", "In", "N", "Al", "N", "In", "N", "Al", "N", "Al", "N", "Al", "N", "Al", "N", "Al", "N", "Al", "N", "Al", "N", "Ga", "N", "Ga", "N", "Ga", "N", "Ga", "N", "Ga", "N", "Ga", "N", "Ga", "N", "Ga", "N", "Ga", "N", "Ga", "N", "Ga", "N", "Ga", "N", "Ga", "N", "Ga", "N", "Ga", "N", "Ga", "N", "Ga", "N", "Ga", "N", "Ga", "N", "Ga", "N", "Ga", "N", "Ga", "N", "Ga", "N", "Ga", "N", "Ga", "N", "Ga", "N", "Ga", "N", "Ga", "N", "Ga", "N", "Ga", "N", "Ga", "N", "Ga", "N"], "positions_A": [[1.249, 0.015, 1.792], [3.416, 0.124, 1.989], [3.874, 1.667, 1.009], [0.561, 1.774, 0.856], [1.33, 4.835, 4.632], [3.487, 4.852, 4.678], [4.01, 0.013, 3.777], [0.451, 6.46, 3.71], [1.222, 3.223, 1.826], [3.14, 3.115, 2.012], [3.874, 4.809, 0.951], [0.594, 4.707, 0.86], [1.271, 1.64, 4.618], [3.411, 1.628, 4.542], [3.985, 3.228, 3.736], [0.463, 3.255, 3.531], [6.517, 0.042, 1.865], [8.659, 6.481, 1.863], [9.09, 1.656, 0.971], [5.765, 1.802, 0.94], [6.487, 4.876, 4.691], [8.413, 4.849, 4.675], [9.019, 6.468, 3.755], [5.895, 0.013, 3.898], [6.531, 3.235, 1.901], [8.428, 3.225, 1.886], [9.089, 4.816, 0.97], [5.987, 4.719, 0.927], [6.548, 1.618, 4.675], [8.463, 1.624, 4.662], [8.996, 3.244, 3.723], [5.92, 3.242, 3.749], [1.254, 3.257, 7.52], [3.44, 3.388, 7.58], [3.947, 4.894, 6.559], [0.536, 4.987, 6.571], [1.322, 1.565, 10.295], [3.468, 1.601, 10.158], [4.014, 3.263, 9.379], [0.453, 3.236, 9.445], [1.225, 6.448, 7.479], [3.164, 6.322, 7.57], [3.933, 1.574, 6.585], [0.568, 1.48, 6.603], [1.322, 4.899, 10.311], [3.464, 4.869, 10.226], [3.989, 6.443, 9.303], [0.482, -0.013, 9.183], [6.535, 3.281, 7.49], [8.669, 3.24, 7.44], [9.07, 4.882, 6.513], [5.837, 5.012, 6.478], [6.498, 1.591, 10.251], [8.411, 1.597, 10.179], [9.021, 3.235, 9.332], [5.892, 3.241, 9.523], [6.554, 6.471, 7.446], [8.439, 6.457, 7.436], [9.066, 1.58, 6.527], [6.053, 1.501, 6.476], [6.501, 4.882, 10.263], [8.411, 4.869, 10.187], [9.008, -0.012, 9.268], [5.913, -0.007, 9.283], [1.285, -0.002, 13.119], [3.262, 0.002, 12.985], [3.95, 1.61, 12.075], [0.603, 1.603, 12.283], [1.29, 4.86, 15.797], [3.256, 4.86, 15.742], [3.896, 6.481, 14.842], [0.649, -0.001, 14.938], [1.285, 3.236, 18.479], [3.248, 3.227, 18.468], [3.89, 4.866, 17.595], [0.646, 4.868, 17.627], [1.28, 1.654, 21.222], [3.258, 1.632, 21.33], [3.88, 3.224, 20.31], [0.627, 3.224, 20.285], [1.284, 3.236, 13.091], [3.265, 3.233, 12.972], [3.955, 4.865, 12.107], [0.598, 4.87, 12.292], [1.29, 1.619, 15.793], [3.254, 1.621, 15.732], [3.895, 3.239, 14.835], [0.652, 3.24, 14.923], [1.284, 0.008, 18.516], [3.251, 0.019, 18.487], [3.896, 1.62, 17.572], [0.64, 1.615, 17.616], [1.233, 4.832, 21.181], [3.182, 4.86, 21.101], [3.88, 6.506, 20.338], [0.635, 0.019, 20.354], [6.507, 0.001, 13.014], [8.452, -0.002, 13.006], [9.057, 1.611, 12.075], [5.906, 1.6, 12.061], [6.492, 4.861, 15.75], [8.452, 4.859, 15.758], [9.096, 6.479, 14.855], [5.853, 0.001, 14.849], [6.488, 3.242, 18.481], [8.444, 3.239, 18.509], [9.088, 4.864, 17.613], [5.851, 4.87, 17.597], [6.467, 1.662, 21.264], [8.433, 1.628, 21.325], [9.078, 3.229, 20.36], [5.842, 3.248, 20.311], [6.502, 3.236, 12.985], [8.451, 3.235, 12.993], [9.054, 4.861, 12.082], [5.911, 4.877, 12.071], [6.495, 1.62, 15.747], [8.452, 1.62, 15.753], [9.094, 3.24, 14.848], [5.856, 3.241, 14.835], [6.486, 0.006, 18.516], [8.446, 0.004, 18.526], [9.085, 1.619, 17.605], [5.854, 1.617, 17.591], [6.527, 4.836, 21.228], [8.485, 4.856, 21.301], [9.076, 6.495, 20.384], [5.85, 0.007, 20.38]]}, "run_times": ["r²SCAN+rVV10 relaxation of the 32-atom cell in our DFT code (32 atoms): 13 s on 16 vCPUs (Intel Xeon).", "HSE06 levels of the 32-atom cell in our DFT code (32 atoms): 21 s on 16 vCPUs (Intel Xeon).", "r²SCAN+rVV10 relaxation of a random cell of 256 atoms in our DFT code, 12 runs (256 atoms): 112 to 405 s each on 32 vCPUs (AMD EPYC, Intel Xeon).", "HSE06 levels of a random cell of 256 atoms in our DFT code, 6 runs (256 atoms): 89 to 294 s each on 32 vCPUs (AMD EPYC, Intel Xeon).", "HSE06 levels of a random cell of 256 atoms in our DFT code, 6 runs (256 atoms): 13 to 14 s each on one H100."]}